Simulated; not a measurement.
{"material": "amorphous Al₆₀La₄₀ oxynitride with 44% N", "family": "silicate glasses and oxynitrides", "design": {"base": "Al", "second": "La", "second_percent": 40, "third": null, "third_percent": 0, "fourth": null, "fourth_percent": 0, "nitrogen": 44}, "nominal_atomic_percent": {"Al": 26.91, "La": 17.94, "N": 24.26, "O": 30.88}, "method": "One cell of this glass, which learned potentials quenched from the melt and DFT then relaxed. One cell's values scatter about the glass's. Springs kept the hot anions from pairing. So fast a quench leaves more disorder than a real glass has, and the composition may really crystallise or unmix. VASP then calculated the cells in r²SCAN+rVV10 at one k-point, without spin. A cell counts as relaxed if no force is over 0.15 eV/Å. A learned potential proposes how the ions follow a strain or a field, and directions in which it slides are pinned. That can leave one cell's modulus a fifth too high. The moduli are Voigt's averages, an upper bound. Neighbours are counted within 1.32 times the cation's usual distance to its three nearest anions, and their means are over the cations. The mean bond length averages each kind of bond's median. The formation energy is from the elements' crystals and molecules, whose runs had their own cutoff and k-meshes, with no correction. The electrons' responses are plain r²SCAN's. The spectrum is of independent electrons on a finer mesh, with the empty bands raised by HSE06's shift. Tauc's line is fitted where α is 30,000 to 200,000 per cm, and no gap is given where it ends well below the cells' lowest transitions. The index is at 633 nm, from ε∞ in a finite field, with that spectrum's dispersion.", "check_against_measurements": {"summary": "Against measurements on dense films and bulk glasses of oxides and oxynitrides, this method's mean error, and its root-mean-square error in a change, were: density 1% low and 5% (45 cases); Young's modulus 18% low and 21% (29 cases); index 1% high and 3% (34 cases); dielectric constant κ 3% low and 37% (76 cases); Tauc gap 13% low and 23% (31 cases, and 1 with no value). Over amorphous materials of all sorts, they were 1% high and 2% for 50 bond lengths, and 1% high and 13% for 53 coordination numbers. No formation energy or thermal conductivity was compared.", "properties": {"density": {"bar": "met", "least_change_taken_as_resolved": "12%"}, "Young's modulus": {"bar": "missed, with an error in a change of 21% (23% among films), against a bar of 11% and 64% for predicting no change", "least_change_taken_as_resolved": "26%"}, "refractive index": {"bar": "missed, with an error in a change of 4.1% among films, against a bar of 3.5% and 19% for predicting no change", "least_change_taken_as_resolved": "7%"}, "dielectric constant κ": {"bar": "missed, with an error in a change of 37% (45% among films), against a bar of 15% and 90% for predicting no change", "least_change_taken_as_resolved": "45%"}, "Tauc gap": {"bar": "missed, with an error in a change of 23%, against a bar of 9% and 39% for predicting no change", "least_change_taken_as_resolved": "26%"}, "mean bond length": {"bar": "missed, with an error in a change of 2.7% among films, against a bar of 2% and 22% for predicting no change", "least_change_taken_as_resolved": "4%"}, "mean coordination number": {"bar": "missed, with an error in a change of 13% (15% among films), against a bar of 10% and 69% for predicting no change", "least_change_taken_as_resolved": "17%"}}}, "known_limit": "In the comparison with measurements, five of nine films with much La or Zr had a calculated κ of 1.6 to 1.8 times the measured one, though two of LaLuO₃ had a third too little. So a rise in κ that comes from adding either may not be real.", "atoms_in_the_cell": {"Al": 26, "La": 18, "N": 24, "O": 30}, "density_g_per_cm3": 4.808, "youngs_modulus_gpa": 106.35, "mean_coordination": 4.977, "mean_bond_length_angstrom": 2.19, "formation_energy_ev_per_atom": -2.513, "bulk_modulus_gpa": 94.657, "shear_modulus_gpa": 40.507, "failures": [], "structure_from_the_learned_potential": {"cubic_cell_side_angstrom": 11.16, "positions_angstrom": {"Al": [[4.295, 1.798, 9.628], [0.675, 5.762, 2.586], [6.73, 9.341, 0.845], [6.466, 0.451, 9.563], [10.763, 8.94, 8.58], [9.388, 0.422, 3.031], [10.379, 10.184, 5.594], [8.859, 2.487, 8.959], [5.408, 4.927, 8.081], [2.175, 10.566, 10.015], [6.244, 0.882, 1.167], [9.651, 2.237, 5.636], [3.426, 10.564, 1.826], [2.952, 9.698, 4.872], [9.478, 7.613, 0.502], [10.719, 5.867, 8.397], [10.741, 2.732, 3.303], [8.287, 8.707, 3.225], [8.315, 4.571, 6.929], [8.054, 0.352, 6.905], [10.875, 4.796, 5.378], [4.228, 2.531, 2.613], [3.559, 5.24, 1.311], [7.814, 2.389, 2.499], [7.94, 5.629, 9.502], [4.542, 6.962, 6.368]], "La": [[9.214, 10.739, 10.785], [7.992, 7.889, 6.443], [10.0, 4.325, 0.341], [6.039, 0.067, 4.228], [0.581, 1.291, 8.122], [1.47, 7.504, 10.726], [4.636, 9.856, 7.421], [0.663, 9.342, 2.583], [7.05, 5.106, 4.015], [2.067, 1.396, 4.745], [2.339, 4.271, 8.534], [1.055, 7.619, 6.209], [1.634, 1.835, 0.904], [4.782, 7.718, 2.964], [2.858, 5.029, 4.832], [5.048, 2.443, 6.51], [6.128, 4.036, 0.224], [5.077, 7.649, 9.919]], "N": [[9.531, 9.949, 3.923], [3.007, 9.303, 3.104], [10.146, 8.823, 6.835], [3.34, 8.263, 5.912], [8.934, 5.956, 8.025], [9.856, 0.575, 6.425], [0.31, 3.916, 2.121], [8.48, 8.872, 1.389], [3.117, 1.092, 2.503], [6.943, 10.049, 10.317], [5.993, 2.124, 2.574], [0.609, 6.075, 4.411], [0.139, 3.008, 5.05], [9.006, 2.119, 3.856], [3.77, 5.562, 7.287], [3.953, 11.153, 5.491], [8.157, 0.747, 1.586], [11.091, 7.015, 1.354], [6.52, 4.421, 6.682], [5.761, 1.658, 10.769], [0.59, 10.391, 9.031], [1.935, 10.22, 0.674], [2.548, 1.307, 9.827], [6.15, 5.663, 9.569]], "O": [[5.691, 7.944, 0.87], [5.328, 10.538, 1.559], [8.655, 6.21, 10.996], [0.32, 5.09, 9.794], [2.507, 5.953, 2.501], [4.59, 3.41, 8.852], [6.586, 9.175, 3.58], [9.087, 4.806, 5.353], [5.026, 6.234, 4.799], [3.863, 3.091, 4.281], [7.029, 1.41, 5.923], [8.17, 3.81, 9.848], [3.294, 6.041, 10.905], [9.221, 3.042, 7.305], [7.109, 10.048, 6.707], [10.265, 1.991, 9.894], [1.073, 10.045, 5.084], [0.442, 5.19, 7.003], [3.299, 9.267, 9.428], [0.552, 7.383, 8.545], [5.159, 0.782, 8.373], [7.958, 0.964, 8.674], [5.755, 7.719, 7.403], [8.005, 4.006, 1.821], [10.022, 8.544, 10.195], [11.12, 0.972, 2.668], [2.49, 2.596, 6.875], [3.571, 3.481, 1.194], [5.189, 5.411, 2.023], [8.071, 7.133, 4.083]]}}, "structure_relaxed_by_dft": {"cubic_cell_side_angstrom": 11.154, "positions_angstrom": {"Al": [[4.312, 1.802, 9.629], [0.708, 5.764, 2.595], [6.688, 9.326, 0.865], [6.461, 0.434, 9.554], [10.772, 8.936, 8.574], [9.37, 0.414, 3.038], [10.363, 10.172, 5.592], [8.864, 2.481, 8.967], [5.419, 4.935, 8.087], [2.186, 10.578, 9.977], [6.261, 0.89, 1.161], [9.647, 2.246, 5.63], [3.427, 10.565, 1.8], [2.932, 9.699, 4.88], [9.479, 7.619, 0.525], [10.735, 5.851, 8.389], [10.733, 2.734, 3.294], [8.256, 8.7, 3.233], [8.312, 4.555, 6.937], [8.043, 0.353, 6.905], [10.85, 4.794, 5.376], [4.23, 2.552, 2.574], [3.562, 5.236, 1.309], [7.821, 2.38, 2.499], [7.96, 5.639, 9.497], [4.539, 6.933, 6.358]], "La": [[9.188, 10.731, 10.778], [7.993, 7.859, 6.448], [9.998, 4.331, 0.357], [5.956, 0.08, 4.18], [0.577, 1.291, 8.088], [1.462, 7.507, 10.739], [4.683, 9.847, 7.388], [0.649, 9.354, 2.578], [7.022, 5.081, 4.001], [2.071, 1.398, 4.702], [2.365, 4.281, 8.601], [1.062, 7.609, 6.208], [1.616, 1.838, 0.873], [4.713, 7.673, 3.026], [2.778, 4.918, 4.998], [5.027, 2.446, 6.519], [6.143, 4.034, 0.219], [5.047, 7.636, 9.923]], "N": [[9.521, 9.933, 3.922], [3.0, 9.34, 3.103], [10.157, 8.808, 6.832], [3.361, 8.238, 5.856], [8.95, 5.95, 8.012], [9.844, 0.578, 6.415], [0.351, 3.905, 2.119], [8.445, 8.852, 1.396], [3.121, 1.104, 2.479], [6.923, 10.019, 10.314], [6.0, 2.15, 2.55], [0.605, 6.065, 4.418], [0.142, 3.013, 5.041], [9.006, 2.11, 3.857], [3.774, 5.58, 7.34], [3.905, 0.018, 5.515], [8.149, 0.737, 1.595], [11.088, 7.023, 1.37], [6.522, 4.413, 6.692], [5.773, 1.652, 10.758], [0.599, 10.404, 8.993], [1.941, 10.211, 0.641], [2.55, 1.332, 9.786], [6.169, 5.677, 9.568]], "O": [[5.593, 7.97, 0.902], [5.329, 10.559, 1.561], [8.673, 6.219, 10.99], [0.327, 5.061, 9.787], [2.523, 5.975, 2.491], [4.616, 3.414, 8.869], [6.553, 9.184, 3.581], [9.073, 4.778, 5.355], [5.003, 6.153, 4.814], [3.874, 3.107, 4.236], [6.985, 1.365, 5.907], [8.184, 3.819, 9.845], [3.278, 6.023, 10.885], [9.221, 3.029, 7.311], [7.134, 10.017, 6.762], [10.267, 1.979, 9.916], [1.067, 10.048, 5.089], [0.466, 5.182, 6.989], [3.311, 9.297, 9.373], [0.559, 7.373, 8.55], [5.159, 0.78, 8.37], [7.96, 0.962, 8.681], [5.751, 7.697, 7.377], [8.023, 3.99, 1.815], [10.065, 8.559, 10.22], [11.103, 0.97, 2.644], [2.538, 2.745, 6.771], [3.576, 3.479, 1.146], [5.201, 5.394, 2.005], [8.034, 7.128, 4.086]]}}, "run_times": ["melt and quench on the learned potential PET-MAD-S 1.6 (with VASP's single points, to correct its pressure), 6 runs (96 to 98 atoms): 2,959 to 7,155 s each on 4 vCPUs (AMD EPYC, Intel Xeon).", "r²SCAN+rVV10 relaxation in VASP, 6 runs (96 to 98 atoms): 508 to 1,151 s each on 16 vCPUs (AMD EPYC, Intel Xeon).", "r²SCAN response to a field in VASP, 4 runs (96 to 98 atoms): 2,121 to 3,427 s each on 16 vCPUs (AMD EPYC).", "r²SCAN+rVV10 force constants in VASP, 4 runs (96 to 98 atoms): 994 to 1,428 s each on 16 vCPUs (AMD EPYC).", "r²SCAN+rVV10 elastic constants in VASP, 6 runs (96 to 98 atoms): 945 to 1,803 s each on 16 vCPUs (AMD EPYC, Intel Xeon).", "HSE06 levels in VASP, 4 runs (96 to 98 atoms): 234 to 393 s each on 16 vCPUs (AMD EPYC, Intel Xeon).", "r²SCAN optical spectrum in VASP, 4 runs (96 to 98 atoms): 562 to 1,190 s each on 16 vCPUs (AMD EPYC, Intel Xeon)."]}